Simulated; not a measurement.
{"formula": "GeSi2As3", "space_group": "C2/m", "property": "point defect", "of": {"defect": "N on As's site", "site": ["As", "4i", 0.3344, 0, 0.3269]}, "method": {"name": "r²SCAN+rVV10 supercell at one k-point, searched from several starting structures in PBEsol, corrected for its size, and set against HSE06's band edges", "program": "VASP 6.6.1, with our DFT code for the band edges and the permittivity, and pydefect 0.10.1 for the correction"}, "notes": ["Charges from +2 to −2 were calculated, in a supercell of 48 atoms whose images lie 9.8 Å apart. There, at one mean-value k-point, away from Γ, VASP relaxed 17 defect structures with PBEsol, and then, with r²SCAN+rVV10, the best at each charge that the defect held. A relaxation stops, often at its first step in the second functional, once it is predicted to gain under 4 meV more in the first or 8 meV in the second, and that gain is counted. One that runs out of steps may have up to 50 meV left. The size correction (after Kumagai and Oba) uses a static permittivity of 8.8 to 12.5 by axis. Of three sites it is on the one that is lowest at a charge of 0, by 0.71 and 0.82 eV in PBEsol. Its other charges were started only there, and on another site its levels may differ.", "N₂ is taken as no richer than at 1000 K and 1 bar, and all else is at 0 K.", "An electron that might trap itself beside it wasn't sought. Only the nearest neighbours are listed, so longer bonds may be left out."], "caution": "The crystal's structure or ground state is in some doubt; see the notes after the results.", "structure": {"cell": {"a": 16.132, "b": 3.707, "c": 9.63, "beta": 105.05}, "sites": [["Ge", "4i", 0.0682, 0, 0.0923], ["Si", "4i", 0.262, 0, 0.7066], ["Si", "4i", 0.3683, 0, 0.582], ["As", "4i", 0.0388, 0, 0.3325], ["As", "4i", 0.3344, 0, 0.3269], ["As", "4i", 0.3426, 0, 0.9507]], "relaxed_in": "r²SCAN+rVV10", "starting_structure": "a calculated one from the Open Quantum Materials Database"}, "values": {"host_band_gap_eV": 1.25, "stable_charges": [0], "transition_levels": [], "formation_energy_with_fermi_level_at_valence_band_top_eV": {"0": 1.8}, "formation_energy_with_fermi_level_in_mid_gap_eV": 1.8, "growth_for_these_energies": {"favours_the_defect": "most", "chemical_potentials_from_elements_at_0_K_eV": {"N": -2.26, "As": -0.11}, "in_equilibrium_with": ["elemental Ge", "solid GeAs from the Materials Project", "solid Si₃N₄ from the Materials Project"]}}, "ground_state": {"method": "r²SCAN+rVV10", "program": "our DFT code", "energy_above_hull_meV_per_atom": 0, "magnetic_order": "none"}, "notes_on_the_results": {"notes": ["Aligned by the mean electrostatic potential, HSE06's valence-band top lies 0.15 eV below r²SCAN+rVV10's, and its conduction-band bottom 0.21 eV above r²SCAN+rVV10's, whose gap is 0.90 eV with the supercell's settings. Unless it is said below, a deep level stays put while those edges move, so its depth changes by that edge's shift.", "The defect is neutral at every Fermi level, with no level in the gap.", "At a charge of 0, it has 3 Si at 1.81 Å, where As had 3 Si at 2.38 Å, and lies 1.0 Å off the site.", "The remaining notes are on the crystal's structure and ground state.", "At its size, the gap in r²SCAN+rVV10 is typically 20 to 40% too narrow, by our tests, and can be under half the real one."], "on_the_method": {"known_error": "This sort of defect wasn't checked systematically, but donors' levels deeper than 0.1 eV were 0.4 eV from measured ones on average, and anion vacancies' 0.6 eV; formation energies were 0.5 eV off for Schottky and Frenkel pairs, nearly all in halides, and a like calculation of neutral oxygen vacancies was 0.8 eV off."}}, "run_times": {"this_property": ["Our DFT code, r²SCAN single point, 2 runs (12 atoms): 7 s (36 k-points) and 13 s (144 k-points) on 4 vCPUs (AMD EPYC).", "Our DFT code, r²SCAN single point with band energies (12 atoms, 36 k-points, bands at 90 k-points): 5 s on 16 vCPUs (AMD EPYC).", "Our DFT code, r²SCAN single point with band energies, 2 runs (12 atoms, 36 k-points): 13 s (bands at 32 k-points) and 16 s (bands at 45 k-points) on 4 vCPUs (AMD EPYC).", "Our DFT code, HSE06 single point with band energies (12 atoms, 60 k-points, bands at 4 k-points): 2.5 min on 16 vCPUs (AMD EPYC).", "Our DFT code, r²SCAN single point with band energies (12 atoms, 81 k-points, bands at 4 k-points): 12 s on 4 vCPUs (AMD EPYC).", "Our DFT code, r²SCAN DFPT Γ-point phonons, permittivity and Born charges with their ground state (12 atoms, 96 k-points, further k-points of its own for the field's response): 1.9 min on 16 vCPUs (AMD EPYC).", "pydefect, finite-size charge corrections, 12 runs: 2 to 4 s each on 4 vCPUs, summing to 29 s.", "Its runs, timed or not, include those on the perfect crystal, and any on an element, but not those behind its hull of competing phases."]}}